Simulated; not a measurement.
{"formula": "SeO2", "space_group": "Pmc2_1", "property": "effective masses", "method": {"name": "r²SCAN+rVV10 without spin–orbit coupling or phonons, as the bare bands' conductivity masses, averaged over each edge's carriers at 300 K", "program": "The DFT code and BoltzTraP2 26.3.1", "known_error": "In our tests against HSE06 with spin–orbit coupling, r²SCAN's mean masses were 8% off for the electrons of 12 semiconductors and 13% off for the holes of nine, which were mostly too light."}, "notes": ["A carrier's mass is the harmonic mean over directions.", "The distance to the next band is the least at one k-point, among the states within 0.1 eV of the edge.", "Coordinates of k are in the reciprocal axes of the conventional cell.", "The remaining notes are on the crystal's structure and ground state.", "The gap in r²SCAN+rVV10 is typically 20 to 30% too narrow, by our tests."], "values": {"electron_mass_mₑ": 1.0, "electron_masses_by_direction_mₑ": {"along a": 0.44, "along b": 2.3, "along c": 6.4}, "electron_density_of_states_mass_mₑ": 3.1, "effective_density_of_conduction_states_at_300_K_per_cm3": 1.4e+20, "conduction_bottom_at": "near k = (0, 0.12, 0)", "distance_to_the_next_conduction_band_eV": 0.0, "hole_mass_mₑ": 2.8, "hole_masses_by_direction_mₑ": {"along c": 2.0, "along a": 2.8, "along b": 4.9}, "hole_density_of_states_mass_mₑ": 2.9, "effective_density_of_valence_states_at_300_K_per_cm3": 1.3e+20, "valence_top_at": "zone-boundary point k = (0.5, 0, 0)", "distance_to_the_next_valence_band_eV": 0.17}, "structure": {"cell": {"a": 5.082, "b": 4.488, "c": 7.329}, "sites": [["Se", "2a", 0, 0.1265, 0], ["Se", "2b", 0.5, 0.2542, 0.3788], ["O", "2a", 0, 0.268, 0.205], ["O", "2b", 0.5, 0.3907, 0.9222], ["O", "4c", 0.2506, 0.1493, 0.5427]], "relaxed_in": "r²SCAN+rVV10", "starting_structure": "a calculated one from the Materials Project"}, "ground_state": {"method": "r²SCAN+rVV10", "program": "dft", "energy_above_hull_meV_per_atom": 0, "magnetic_order": "none"}, "run_times": {"this_property": ["r²SCAN+rVV10 single point with band energies, 5 runs (12 atoms, 72 k-points): from 13 s (bands at 69 k-points) to 29 s (bands at 320 k-points) on 16 vCPUs, summing to 2.0 min.", "r²SCAN+rVV10 single point with band energies, 2 runs (12 atoms, 72 k-points): 10 s (bands at 12 k-points) and 17 s (bands at 1 k-point) on 4 vCPUs.", "BoltzTraP2, band interpolation and Boltzmann transport (12 atoms, 8 bands, 582 irreducible k-points): 32 s on 4 vCPUs (Intel Xeon).", "Together these used 36 vCPU-minutes."]}}